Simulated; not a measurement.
{"formula": "Au4SnBi", "space_group": "F-43m", "property": "relaxed structure and formation energy", "method": {"name": "r²SCAN", "program": "dft", "known_error": "On alloys and other crystals with few anions or none in our tests, it missed measured formation enthalpies by 0.05 eV per atom and volumes by 1.5% on average. Its competing phases and elements may have used any of our builds. Put on one zero, their energies agreed within 0.13 meV per atom in nine of ten, but about one magnetic run in fifty ended in another state."}, "notes": ["A learned potential took the relaxation's first steps, and DFT finished it. No distortion of lower symmetry was looked for, except any that an order of spins or orbitals brings, so the crystal may be unstable against one.", "The hull is built from a list of measured and predicted phases of these elements, in the same method. Most of those were relaxed by a learned potential and then loosely by DFT, which in a few left the potential's cell as it was.", "In our tests the cohesive energies of 22 transition metals missed by 0.4 eV per atom on average, and a compound carries its elements' errors in proportion.", "The states at the Fermi level are averaged over about 0.1 eV.", "The formation energy is relative to fcc Au, grey Sn and rhombohedral Bi.", "Our list of phases has no other structure of this formula, so none was compared.", "r²SCAN puts grey tin, the reference for Sn, about 0.1 eV per atom too far below white tin, the metal (against the real difference in Mehl et al., arXiv:2010.07168). So a metal's formation energy can be about 0.1 eV too high for each Sn atom, as our fit to measured intermetallics also finds, with a wide scatter. That changes its energy above the hull only where elemental Sn is a competing phase."], "values": {"formation_energy_eV_per_atom": 0.033, "energy_above_hull_meV_per_atom": 83, "cohesive_energy_eV_per_atom": 3.17, "band_gap_eV": 0.0, "states_at_fermi_level_per_eV_per_atom": 0.29, "unenhanced_sommerfeld_coefficient_mJ_per_K2_per_mol_of_atoms": 0.69, "density_g_per_cm3": 14.57, "volume_Å3_per_atom": 21.2, "magnetic_order": "none", "formation_energy_with_spin_orbit_eV_per_atom": 0.058, "band_gap_with_spin_orbit_eV": 0.0, "states_at_fermi_level_with_spin_orbit_per_eV_per_atom": null, "dimensions_of_bonding": 3, "is_polar": false, "nearest_neighbours_Å": {"Au–Au": 2.82, "Au–Bi": 3.31, "Au–Sn": 3.31}, "neighbours": {"Au": "6 Au at 2.82 Å, 3 Sn at 3.31 Å and 3 Bi at 3.31 Å [icosahedron]", "Sn": "12 Au at 3.31 Å and 4 Bi at 3.46 Å", "Bi": "12 Au at 3.31 Å and 4 Sn at 3.46 Å"}, "lowest_mixture_of_other_formulas": [{"formula": "Au2SnBi", "space_group": "Pmmn", "share_of_atoms": 0.667, "formation_energy_eV_per_atom": -0.075, "structure_is_from": "Alexandria"}, {"formula": "Au", "share_of_atoms": 0.333}], "energy_above_that_mixture_meV_per_atom": 83}, "structure": {"cell": {"a": 7.983}, "sites": [["Au", "16e", 0.625, 0.625, 0.625], ["Sn", "4a", 0, 0, 0], ["Bi", "4c", 0.25, 0.25, 0.25]], "relaxed_in": "r²SCAN", "before_relaxation": {"source": "a calculated one from the Alexandria database", "space_group": "F-43m", "cell": {"a": 8.053}, "sites": [["Au", "16e", 0.625, 0.625, 0.625], ["Sn", "4a", 0, 0, 0], ["Bi", "4c", 0.25, 0.25, 0.25]]}}, "notes_on_the_results": {"notes": ["The values with spin–orbit coupling rest on a further run, with no atom moved. All the others leave it out. In our tests on four compounds of Pb, formation energies lay 0.12 eV per atom below measured enthalpies on average without the coupling, and 0.03 below with it. Its states at the Fermi level have no value with spin–orbit coupling, since the further runs, on their own k-points, don't agree well enough with the ground state.", "The relaxed crystal is itself among the listed phases, one from Alexandria.", "No lower state came from starting with parallel or opposed spins."]}, "run_times": {"relaxation_and_ground_state": ["The learned potential PET-MAD, first guess at the structure, which DFT may not use (6 atoms): 13 s on 4 vCPUs (Intel Xeon).", "r²SCAN single point, 8 runs: from 7 s (6 atoms, 4×4×4 k-mesh, spin-polarised) to 36 s (12 atoms, 216 k-points, spin-polarised, light settings) on 4 vCPUs (AMD EPYC), summing to 96 s.", "r²SCAN single point (12 atoms, 256 k-points, spin-polarised, light settings): 14 s on 16 vCPUs (AMD EPYC).", "r²SCAN relaxation, 2 runs (6 atoms, 4 steps): 10 s (7×7×7 k-mesh) and 13 s (9×9×9 k-mesh) on 4 vCPUs (AMD EPYC).", "r²SCAN single point with band energies (6 atoms, 7×7×7 k-mesh, bands at 72 k-points): 17 s on 4 vCPUs (AMD EPYC).", "r²SCAN single point with density of states (6 atoms, 5×5×5 k-mesh, 10×10×10 k-mesh for the density of states): 12 s on 4 vCPUs (AMD EPYC).", "r²SCAN+SOC single point with density of states (6 atoms, 5×5×5 k-mesh, 10×10×10 k-mesh for the density of states): 11 s on 16 vCPUs (AMD EPYC).", "Together these used 17 vCPU-minutes."]}}